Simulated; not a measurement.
{"formula": "RhAs3", "space_group": "Im-3", "property": "the elastic constants, and the bulk, shear and Young's moduli, in a hybrid", "method": {"name": "small strains in a hybrid, starting from the crystal as relaxed in HSEsol", "program": "dft", "run_in": "HSEsol", "as_run": ["The DFT code strained the relaxed crystal in HSEsol. Its stresses are corrected for a coarse k-mesh by runs of r²SCAN. r²SCAN has next to no gap there, so a second coarse mesh checks that correction."], "in_general": "The crystal is strained slightly along each independent direction, in the hybrid that relaxed it and its own magnetic order. Each cell's atoms are relaxed on a coarse k-mesh, and r²SCAN's change of stress on a fine one corrects for that, except in a magnetic or correlated insulator, or where a strain nearly closes r²SCAN's gap. The moduli are Hill's means at 0 K. The DFT code relaxes the crystal and each strained cell's atoms, and gives the stresses. Our own scripts combine them and fit the constants.", "caveats": ["Those differ slightly, which adds to the error of any difference between the runs, and can by itself fail a check."]}, "structure": {"cell": {"a": 8.391}, "sites": [["Rh", "8c", 0.25, 0.25, 0.25], ["As", "24g", 0, 0.1461, 0.3488]], "relaxed_in": "HSEsol", "starting_structure": "a measured one from the Crystallography Open Database"}, "values": {"bulk_modulus_in_GPa": 145, "shear_modulus_in_GPa": 92, "Young's_modulus_in_GPa": 228}, "notes_on_the_results": {"notes": ["The DFT code strained the relaxed crystal in HSEsol. Its stresses are corrected for a coarse k-mesh by runs of r²SCAN. r²SCAN has next to no gap there, so a second coarse mesh checks that correction.", "Elastic constants in GPa (atoms relaxed under strains of about 2%): C₁₁ = 278, C₁₂ = 79.0, C₄₄ = 87.4.", "A polycrystal, by Hill's mean: bulk modulus 145 GPa, shear modulus 92.1 GPa, Young's modulus 228 GPa, Poisson's ratio 0.24.", "With 64 k-points on the coarse mesh in place of 27, the bulk and shear moduli are 145 and 92.1 GPa, and single strains' stiffnesses move by up to 1%.", "Held at HSEsol's lattice and not its own, and with its atoms relaxed, r²SCAN gives a bulk modulus of 153 GPa and a shear modulus of 89.2 GPa."], "on_the_method": {"caveats": ["With 64 k-points on the coarse mesh in place of 27, the bulk and shear moduli are 145 and 92.1 GPa, and single strains' stiffnesses move by up to 1%."]}}, "run_times": {"this_calculation": ["r²SCAN relaxation in a fixed cell for the elastic constants, 3 runs (16 atoms, 8×8×8 k-mesh): from 46 s (3 steps) to 4.0 min (4 steps) on 16 vCPUs, summing to 6.3 min.", "HSEsol relaxation in a fixed cell for the elastic constants, 2 runs (16 atoms, 3×3×3 k-mesh, 4 steps): 4.7 to 5.6 min each on 16 vCPUs (Intel Xeon).", "r²SCAN single point for the elastic constants, 4 runs (16 atoms): from 7 s (3×3×3 k-mesh) to 12 s (4×4×4 k-mesh) on 4 vCPUs (AMD EPYC), summing to 38 s.", "r²SCAN single point for the elastic constants, 2 runs (16 atoms, 8×8×8 k-mesh): 48 to 50 s each on 16 vCPUs (Intel Xeon).", "HSEsol single point for the elastic constants, 2 runs (16 atoms, 4×4×4 k-mesh): 5.7 to 6.0 min each on 16 vCPUs (Intel Xeon).", "Together these used 8.0 vCPU-hours."]}}